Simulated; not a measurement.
{"material": "amorphous Si₇₇Sr₂₃ oxide", "nominal_atomic_percent": {"O": 63.9, "Si": 27.8, "Sr": 8.3}, "how_its_cells_were_made": "The learned potential PET-MAD-S 1.6 cooled 6 melts of about 101 atoms (starting temperature 4100 to 4500 K) at 90 to 98 K/ps, with its pressure corrected to DFT's, to 45% of their starting temperature, and then to 300 K in a few ps. VASP, in r²SCAN+rVV10 without spin, then relaxed each glass's atoms and volume at 0 K. Springs kept the hot anions from pairing. So fast a quench leaves more disorder than a real glass has, and the composition may really crystallise or unmix.", "cell": "Number 3 of 6. One cell's values scatter about the glass's.", "atoms_in_the_cell": {"O": 64, "Si": 28, "Sr": 8}, "structure": {"method": "A learned potential's quench, last relaxed in r²SCAN+rVV10 by our DFT code.", "cubic_cell_side_angstrom": 11.566, "positions_angstrom": {"O": [[0.72, 0.66, 6.7], [5.99, 3.26, 6.5], [8.63, 10.45, 11.53], [2.05, 3.84, 11.38], [10.9, 9.32, 11.38], [8.31, 0.55, 3.09], [0.27, 6.45, 7.18], [4.26, 6.97, 1.9], [1.39, 2.07, 8.86], [0.9, 9.74, 7.86], [5.57, 0.47, 2.59], [4.83, 9.55, 1.84], [2.37, 1.7, 1.22], [0.59, 3.33, 6.71], [0.25, 8.2, 1.99], [10.47, 1.96, 8.18], [1.25, 2.61, 4.26], [8.41, 7.41, 10.61], [5.77, 11.3, 0.01], [3.15, 7.23, 4.62], [1.79, 5.08, 5.15], [6.4, 4.63, 10.91], [6.74, 11.01, 8.45], [1.55, 11.43, 2.88], [6.61, 7.7, 0.87], [1.42, 11.03, 0.21], [4.94, 4.4, 8.66], [8.35, 1.33, 9.54], [6.84, 2.75, 2.29], [8.44, 3.08, 5.17], [8.77, 5.43, 6.16], [4.44, 8.33, 11.13], [7.41, 5.01, 8.44], [8.75, 5.1, 3.52], [7.3, 10.26, 1.9], [3.47, 1.77, 10.31], [10.9, 7.21, 9.56], [3.85, 4.68, 3.56], [9.23, 8.03, 1.47], [8.91, 1.08, 0.82], [1.69, 6.11, 2.79], [10.04, 5.0, 8.5], [3.23, 7.98, 8.87], [10.8, 5.77, 1.94], [2.75, 11.51, 8.29], [10.07, 10.39, 2.14], [3.75, 2.28, 7.68], [10.8, 4.23, 4.75], [4.42, 3.07, 0.85], [11.4, 1.34, 1.55], [6.39, 1.57, 4.66], [7.79, 1.36, 6.93], [1.14, 6.38, 0.24], [3.37, 5.92, 10.57], [2.35, 10.32, 5.74], [8.3, 5.66, 1.1], [9.76, 3.44, 1.66], [9.35, 9.4, 9.27], [10.6, 0.03, 9.99], [1.01, 5.22, 9.46], [10.38, 2.49, 10.84], [8.71, 7.22, 8.03], [6.08, 2.03, 8.82], [5.62, 6.77, 9.45]], "Si": [[1.69, 10.88, 7.1], [0.61, 6.58, 1.76], [5.0, 8.07, 1.1], [2.78, 5.79, 4.0], [0.78, 3.84, 5.17], [1.88, 5.33, 10.8], [6.89, 1.4, 3.12], [5.18, 3.02, 7.89], [1.3, 0.47, 1.4], [9.23, 4.48, 4.94], [10.16, 2.11, 0.84], [0.4, 2.02, 7.59], [11.41, 5.93, 8.58], [8.73, 5.61, 7.76], [8.14, 7.2, 0.63], [3.1, 2.63, 0.11], [4.12, 7.21, 9.93], [9.42, 7.78, 9.36], [5.83, 10.82, 1.51], [9.43, 4.96, 2.06], [6.15, 5.2, 9.47], [7.17, 2.35, 5.83], [9.87, 10.28, 10.54], [2.89, 1.48, 8.82], [8.65, 11.18, 1.64], [9.96, 1.49, 9.63], [7.23, 0.92, 8.39], [10.52, 9.0, 1.39]], "Sr": [[6.49, 2.18, 11.39], [1.64, 9.47, 10.09], [2.1, 7.75, 6.74], [6.6, 9.51, 10.1], [3.54, 2.32, 3.37], [5.62, 4.93, 1.82], [2.84, 9.36, 3.53], [11.33, 0.73, 4.16]]}}, "density": {"method": "The volume that VASP's r²SCAN+rVV10 gave after the learned potential's quench.", "known_error": "It was 4% from the measured density (root mean square) in 45 oxide glasses and dense films.", "caution": "Some of these results are doubtful; see the notes after them.", "g_per_cm3": 2.7, "notes_on_the_results": {"caution": ["In this cell, 7.9% of the volume lies over 2.2 Å from any atom, where another cell of this glass has 1%. Such holes can put the density, the conductivity and the dielectric constants far under a dense film's."]}}, "thermal_conductivity": {"method": "Calculated by the harmonic theory of Allen and Feldman, in r²SCAN+rVV10 without spin, by our plane-wave PAW DFT code. That relaxed the cell's atoms again at its volume, to 0.003 eV/Å, and found its force constants by perturbation theory, at 500 eV and Γ. They were interpolated to 4×4×4 wavevectors, with the long-ranged forces of the Born charges. A mode's diffusivity sums its couplings to the others by the heat flux, and we gave that sum's delta function a Gaussian's standard deviation of 1.4 meV, which is four spacings of the lower half of the modes. The modes have Bose–Einstein statistics, and the structure is frozen at every temperature. Anharmonicity, the long free paths of sound waves, any electrons' heat and a film's interfaces are left out.", "known_error": "It usually reads low, and it failed its check on films. For about 55 bulk oxide glasses at room temperature, it gave a median 0.8 of the measured value, and 0.65 to 1.1 for eight in ten. About a quarter of those were measured as diffusivities, which we multiplied by our own heat capacities. For 19 oxide and nitride films the median was 0.8 too, but that range was 0.5 to 1.6, and it predicted the changes between one laboratory's films no better than assuming none. In–Zn and In–Ga–Zn oxides read 0.45 to 0.75, and no oxide of Hf or Zr could be checked. Other temperatures are nearly unchecked, and the cold values can be much lower still, as Si₃N₄'s was at 100 K.", "at_300_k_w_per_m_k": 0.665, "along_x_y_and_z_at_300_k_w_per_m_k": [0.668, 0.657, 0.671], "by_temperature_w_per_m_k": {"100 K": 0.368, "150 K": 0.483, "200 K": 0.563, "250 K": 0.621, "300 K": 0.665, "400 K": 0.727, "500 K": 0.766, "600 K": 0.792}}, "dielectric_response": {"method": "Perturbation theory in r²SCAN+rVV10 by our DFT code, on a shifted 2×2×2 mesh, with the ions' part from the harmonic modes at Γ. One soft mode can dominate that part in a cell.", "known_error": "These weren't themselves checked against measurements. In 356 oxide cells both constants were a median 2% above those of a method in VASP, whose static constant erred by about 25% against measured oxides. That one was 1.6 to 1.8 times too high for five of nine films with much La or Zr, and only 0.4 to 0.6 of the four highest measured constants, those of Nb₂O₅, SrTa₂O₆, LaLuO₃ and a bismuth borate.", "electronic_dielectric_constant": 2.3, "static_dielectric_constant": 8.39, "mean_born_charges_e": {"O": -1.66, "Si": 3.12, "Sr": 2.38}}, "run_times": ["r²SCAN+rVV10 relaxation, perturbation theory with a field and Allen–Feldman sums in our DFT code (100 atoms): 499 s on 16 vCPUs (AMD EPYC)."]}